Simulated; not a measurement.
{"formula": "Mg2SiO4", "space_group": "Pnma", "property": "point defect", "of": {"defect": "Mn on Mg's site", "site": ["Mg", "4c", 0.2232, 0.25, 0.4913]}, "method": {"name": "r²SCAN supercell at one k-point, searched from several starting structures in PBEsol, corrected for its size, and set against HSE06's band edges", "program": "VASP 6.6.1, with our DFT code for the band edges and the permittivity, and pydefect 0.10.1 for the correction", "known_error": "Twenty-nine levels of Ti to Cu, nearly all in tetrahedral semiconductors, were 0.2 eV from measured ones on average, but both in gaps of over 3.5 eV were 0.8 too high; formation energies were 0.5 eV off for Schottky and Frenkel pairs, nearly all in halides, and a like calculation of neutral oxygen vacancies was 0.8 eV off."}, "notes": ["Where Mn has a partly filled d or f shell, its levels are less sure, since r²SCAN misplaces such a shell.", "The remaining notes are on the crystal's structure and ground state.", "The gap in r²SCAN is typically 20 to 30% too narrow, by our tests."], "caution": "Some of these results are doubtful; see the notes after them.", "structure": {"cell": {"a": 10.184, "b": 5.974, "c": 4.752}, "sites": [["Mg", "4a", 0, 0, 0], ["Mg", "4c", 0.2232, 0.25, 0.4913], ["Si", "4c", 0.4062, 0.25, 0.9259], ["O", "4c", 0.0535, 0.25, 0.7221], ["O", "4c", 0.4085, 0.25, 0.2659], ["O", "8d", 0.163, 0.5326, 0.2764]], "relaxed_in": "r²SCAN", "starting_structure": "a measured one from the Crystallography Open Database"}, "values": {"host_band_gap_eV": 6.7, "stable_charges": [2, 1, 0], "transition_levels": [{"charges": "+2/+1", "above_valence_band_eV": 1.44, "below_conduction_band_eV": 5.26}, {"charges": "+1/0", "above_valence_band_eV": 2.61, "below_conduction_band_eV": 4.08}], "formation_energy_with_fermi_level_at_valence_band_top_eV": {"+2": -4.08, "+1": -2.64, "0": -0.03, "-1": 7.22}, "formation_energy_with_fermi_level_in_mid_gap_eV": -0.03, "growth_for_these_energies": {"favours_the_defect": "most", "chemical_potentials_from_elements_at_0_K_eV": {"Mn": 0.0, "Mg": -2.3}, "in_equilibrium_with": ["solid MgMnSiO₄ from the Materials Project"]}, "unpaired_electrons": {"+2": 3, "+1": 4, "0": 5}, "capture_of_a_carrier": {"charge_before": 1, "captures": "electron", "zero_phonon_line_eV": 4.08, "relaxation_energy_eV": 1.54, "mean_phonon_energy_meV": 81, "huang_rhys_factor": 19.0, "classical_barrier_to_nonradiative_capture_eV": 1.05, "emission_peak_if_radiative_eV": 2.54, "emission_width_at_300_K_eV": 0.87}}, "ground_state": {"method": "r²SCAN", "program": "our DFT code", "energy_above_hull_meV_per_atom": 0, "magnetic_order": "none"}, "notes_on_the_results": {"notes": ["Charges from +3 to −1 were calculated, in a supercell of 112 atoms whose images lie 11.2 Å apart. There, at one mean-value k-point, away from Γ, VASP relaxed 28 defect structures with PBEsol, and then, with r²SCAN, the best at each charge that the defect held. A relaxation stops, often at its first step in the second functional, once it is predicted to gain under 4 meV more in the first or 8 meV in the second, and that gain is counted. One that runs out of steps may have up to 50 meV left. The size correction (after Kumagai and Oba) uses a static permittivity of 6.7 to 7.2 by axis. Of two sites it is on the one that is lowest at a charge of +3, by 0.33 eV in PBEsol. Its other charges were started only there, and on another site its levels may differ.", "Aligned by the mean electrostatic potential, HSE06's valence-band top lies 0.86 eV below r²SCAN's, and its conduction-band bottom 0.19 eV above r²SCAN's, whose gap is 5.65 eV with the supercell's settings. Unless it is said below, a deep level stays put while those edges move, so its depth changes by that edge's shift.", "At a charge of +2, with three unpaired electrons and 96% of the atoms' spin on one Mn, it has 6 O at 1.90 to 2.03 Å, where Mg had 6 O at 2.05 to 2.21 Å. At a charge of +1, with four unpaired electrons and 95% of the atoms' spin on one Mn, it has 6 O at 1.92 to 2.23 Å, where Mg had 6 O at 2.05 to 2.21 Å. At a charge of 0, with five unpaired electrons and 96% of the atoms' spin on one Mn, it has 6 O at 2.09 to 2.29 Å, where Mg had 6 O at 2.05 to 2.21 Å.", "At a charge of +1 the defect can capture an electron from the conduction-band bottom, which frees 4.08 eV. The atoms then move, by 1.9 amu^½ Å in mass-weighted distance, and give 1.54 eV to phonons, so the emission peaks at 2.54 eV. Of that relaxation, 0.41 eV is the correction for the cell's size, mostly for the ions' polarisation beyond it. The motion and its forces are only those within the cell. By the forces that set off that motion, the phonons' mean energy is 81 meV, and so the Huang–Rhys factor is 19. That makes the band 0.83 eV wide at half its height in the cold, and 0.87 eV at 300 K. The two states' parabolas cross 1.0 eV up, which is the classical barrier to capture without light. Any error in HSE06's gap passes into these energies. Stiff modes rule the phonons' mean energy, so the Huang–Rhys factor is a lower bound. This isn't the light of a transition within Mn's own d or f shells, which wasn't calculated. In our tests in GaN, this method's emission peaks were 0.15 to 0.9 eV too low.", "With the Fermi level at the valence-band top, the formation energy is −1.53 eV at a charge of +3. By these runs that charge is never stable, and in a larger cell the defect may not keep it.", "O₂ is taken as no richer than at 1000 K and 1 bar, and all else is at 0 K. With the Fermi level less than 2.64 eV above the valence-band top its energy is below zero, so it would form until it had pushed the Fermi level back. When neutral it costs about nothing, so it mixes freely with the host.", "At a charge of −1, where it isn't stable, the last carriers may be the band's own, which only so small a cell holds near the defect. Only the nearest neighbours are listed, so longer bonds may be left out. HSE06 often makes so wide a gap too narrow, by a few tenths of an eV or, in the widest, by over 2 eV, so levels may lie further from one edge or both than is given, and one just inside the true gap may be missed. The edges' error also passes into the formation energies of charged states, and of those with a shallow or localised carrier.", "The remaining notes are on the crystal's structure and ground state.", "Only estimates put some other structures of this formula higher, so one may still be lower. They rest partly on a stored DFT result in ABINIT's r²SCAN, shifted by a fit to the scale of our DFT code's r²SCAN, and partly on structures that a learned potential relaxed, and DFT didn't."]}, "run_times": {"this_property": ["Our DFT code, r²SCAN single point (28 atoms, 36 k-points): 11 s on 4 vCPUs (AMD EPYC).", "Our DFT code, HSE06 single point (28 atoms, 16 k-points): 35 s on 16 vCPUs (AMD EPYC).", "Our DFT code, r²SCAN single point with band energies (28 atoms, 90 k-points, bands at 4 k-points): 19 s on 4 vCPUs (AMD EPYC).", "Our DFT code, r²SCAN DFPT Γ-point phonons, permittivity and Born charges with their ground state (28 atoms, 36 k-points, further k-points of its own for the field's response): 73 s on 16 vCPUs (Intel Xeon).", "pydefect, finite-size charge corrections, 28 runs: 2 to 3 s each on 4 vCPUs, summing to 63 s.", "Its runs, timed or not, include those on the perfect crystal, and any on an element, but not those behind its hull of competing phases."]}}